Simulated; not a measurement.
{"formula": "TiV2Pt", "space_group": "P4_2/mmc", "property": "a calculation that gave no result", "of": {"calculation": "the spins' linear response", "settings": {"transition": "Néel", "functional": "r2SCAN"}}, "method": {"name": "the spins' linear response, for the crystal as relaxed in r²SCAN", "program": "dft"}, "caution": "The crystal's structure or ground state is in some doubt; see the notes after the results.", "structure": {"cell": {"a": 4.852, "c": 4.888}, "sites": [["Ti", "2e", 0, 0, 0.25], ["V", "4k", 0.2508, 0.5, 0.5], ["Pt", "2c", 0, 0.5, 0]], "relaxed_in": "r²SCAN", "starting_structure": "a calculated one from the Open Quantum Materials Database"}, "ground_state": {"method": "r²SCAN", "program": "dft", "energy_above_hull_meV_per_atom": 16, "magnetic_order": "antiferromagnetic"}, "notes_on_the_results": {"notes": ["The calculation in r²SCAN gave no ordering temperature. The response couldn't be completed, as happens where a moment dies on the finer mesh or the state is unstable, so there are no values.", "The remaining notes are on the crystal's structure and ground state.", "Another structure of this formula, one from OQMD in space group Ama2, lies 8 meV per atom below the crystal.", "DFT often gives a metal weak moments that the real one lacks, so this one's may not be real."]}, "run_times": {"this_calculation": ["r²SCAN single point (8 atoms, 128 k-points, spin-polarised, light settings): 20 s on 4 vCPUs (Intel Xeon).", "r²SCAN single point with exchange couplings, stopped by an error (8 atoms, 686 k-points, spin-polarised): 7.8 min on 16 vCPUs (AMD EPYC).", "Together these used 2.1 vCPU-hours."]}}